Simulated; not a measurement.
{"material": "amorphous B₀.₉Zn₀.₁O₁.₄₅ on Si", "family": "amorphous insulators on silicon, germanium and other cubic channels", "design": {"channel": "Si", "host": "B", "guest": "Zn", "share": 0.1, "nitrogen": 0}, "what": "band alignment of amorphous B₀.₉Zn₀.₁O₁.₄₅ and Si(001), as the mean of 10 stacks", "method": "A stack is periodic, with two abrupt interfaces on Si(001), and has no native oxide, interlayer, hydrogen or fixed charge. The insulator has just enough extra anions to take the electrons of the faces' cut bonds. The insulator was melted and quenched between the faces by the learned potential PET-MAD, with every mass set to 25 u, under restraints that keep the channel whole, its back bonds free of anions, the anions apart and the film unpolarised. Then r²SCAN relaxed it for up to about eight steps at one k-point, with the channel's inner planes held, and lined up the two sides by the potentials at their atoms. The insulator's edges are medians over 6 cells of the glass alone, which PET-MAD quenched and r²SCAN relaxed. They are from PBE0 with 1/ε∞ of exact exchange, in one snapshot of PET-MAD's zero-point and 300 K vibrations. The channel's edges are HSE06's at r²SCAN's lattice, with the valence edge raised as spin–orbit coupling raises r²SCAN's. The code is our DFT code, but for the channel's lattice and spin–orbit shift and the glass's ε∞, which are VASP's. The optical permittivity is from r²SCAN in VASP.", "check_against_measurements": {"summary": "This method failed its check, against internal photoemission from one group on 12 channels and photoemission from seven groups on silicon. Between channels, a change in the insulator's conduction edge over the channel's valence edge was 0.68 eV off (root mean square), where 0.5 was allowed and predicting no change gives 0.70. A change of insulator was 0.69 eV off for electrons, against 0.64, and 0.87 for holes, against 0.92. Without silica, both were about twice as far off as predicting no change. Against internal photoemission, the conduction edges of insulators other than silica lay 0.5 eV too low on silicon, on average, and 0.5 eV too high on germanium. Barriers for holes were 0.7 eV too high on average, and Al₂O₃'s and HfO₂'s on silicon 0.9 to 2.3 eV too high. Nine of the alloy channels weren't compared, SiGe among them. The channel's gap, which the barrier for electrons subtracts, is unchecked, as are the density, the permittivity and the bonds.", "properties": {}}, "caveats": ["The potential feels no long-range field, and it sets where the ions near the interface end up, and so the interface's dipole. Melting eight pairs again in r²SCAN moved their mean barriers by up to 0.7 eV, and the standard errors leave that out.", "A stack has a gap if r²SCAN gives it over 0.3 eV at its one k-point. The others are averaged in, and the mean is unsound if they are the majority.", "By our own rule, a cell is partly crystallised if its cations' strongest Bragg peak is over half a perfect crystal's. Glassy ones have 0.15 to 0.4 of it, and some lie between.", "The hybrid's gaps of these glasses can miss those of real films by about 2 eV either way. Silica's is 9.9 eV against a measured 8.9 (Afanas'ev and Stesmans, 2000)."], "percent_of_stacks_with_a_gap": 90.0, "channel_gap_ev": 1.117, "values": {"electron_barrier_ev": 3.129, "hole_barrier_ev": 5.066, "insulator_gap_ev": 9.312, "density_g_cm3": 1.905, "optical_permittivity": 2.09}, "standard_errors_of_sampling": {"electron_barrier_ev": 0.12, "hole_barrier_ev": 0.169, "insulator_gap_ev": 0.174, "density_g_cm3": 0.043, "optical_permittivity": 0.027}, "standard_deviation_between_stacks_ev": 0.327, "with_the_glass_edges_from": {"r2scan": {"electron_barrier_ev": 1.938, "hole_barrier_ev": 2.272}, "hse06": {"electron_barrier_ev": 2.236, "hole_barrier_ev": 3.149}, "dielectric_dependent_pbe0_at_rest": {"electron_barrier_ev": 3.364, "hole_barrier_ev": 5.05}}, "partly_crystallised_but_counted_with_the_rest": {"stacks": "0 of 10", "cells_of_the_glass": "0 of 6"}, "definitions": "The barrier for holes is the channel's valence edge less the insulator's, and that for electrons is the insulator's conduction edge less the channel's. By our own rule, the glass's valence edge passes over one filled level for every 20 anions, which in oxides usually puts it 0.2 to 0.7 eV under the highest, and with nitrogen can put it further. Its conduction edge passes over up to as many empty levels that are spread over fewer than ten atoms.", "run_times": ["r²SCAN and HSE06 on the channel's crystal in our DFT code (8 atoms): 26 s on 16 vCPUs (Intel Xeon).", "melt, quench and vibrations of the glass with PET-MAD, 6 runs (130 atoms): 3,396 to 3,554 s each on 4 vCPUs (AMD EPYC).", "r²SCAN relaxation of the glass in our DFT code, 6 runs (130 atoms): 286 to 789 s each on 16 vCPUs (AMD EPYC).", "levels of the glass in our DFT code, once with HSE06 and twice with dielectric-dependent PBE0, 6 runs (130 atoms): 367 to 779 s each on 16 vCPUs (AMD EPYC, Intel Xeon).", "melt and quench of the insulator on the channel with PET-MAD, 10 runs (251 atoms): 706 to 3,174 s each on 16 vCPUs (AMD EPYC, Intel Xeon).", "r²SCAN relaxation of the stack in our DFT code, 10 runs (251 atoms): 131 to 275 s each on 16 vCPUs (AMD EPYC, Intel Xeon)."]}